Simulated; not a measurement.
{"material": "amorphous SiO₂/largely crystalline HfO₂ with an oxide layer of 75% Pr and 25% Sc", "family": "dipole layers between amorphous silica and largely crystalline hafnia", "design": {"dopant": "Pr", "codopant": "Sc", "share": 25}, "added_cations_1e14_per_cm2": {"Pr": 5.44, "Sc": 1.81}, "method": "Learned potentials made this structure. NEP89 quenched the two films, and PET-MAD relaxed them, and then, with every mass set to 25 u, melted the middle of the stack at 5000 K, held it at 3200 K for 4.5 ps, cooled it to 1400 K in 9 ps and then to 100 K, and relaxed it. r²SCAN in our DFT code at 500 eV (PAW, Γ point, dipole correction) then relaxed it for up to 12 steps, towards 0.12 eV/Å. Atoms tagged 0 stayed where the potentials put them, and those tagged 2 moved as one body. The undoped stacks' and crystalline oxides' values were calculated beforehand in our DFT code, with the same PAW files. A threshold shift is the vacuum step of a blank, which is the same stack with a layer of HfO₂, less this stack's. The learned potential is poor for open 4f shells, so it melted La in place of Pr, and only the DFT relaxation tells the two apart. There Pr is trivalent, with its 4f electrons held in the core, so their levels are left out of the gap.", "check_against_measurements": "This method missed its check: for six elements, differences between mean shifts were 0.32 V off, where 0.25 was allowed and predicting no change gives 0.44. That supports a large change's direction, and not its size. The other quantities are unchecked. No measured shift was compared for Pr. Measured with Sc alone, in other stacks: −0.05 V for a whole film of its oxide, with fixed charge taken out (Adachi et al., ECS Transactions 11(4), 157, 2007).", "limits": "There is no silicon channel, gate metal or fixed charge, and the layer was put at the interface by hand. The potentials have no explicit long-range electrostatics. PET-MAD's energies favour large dipoles more than r²SCAN's do, so it probably exaggerates differences between layers. The slab's free faces can set its gap. The melt's height is fixed by an assumed volume for each oxide, which the added thickness mostly repeats.", "note": "This is one small glass. Its step scatters from glass to glass by 0.6 to 1.2 V, depending on the layer, so only the mean of many is a prediction. A state's shares are as our DFT code divides it among the atoms, and another division would give other shares.", "caution": "Some of these results are doubtful; see the notes after them.", "zero_of_the_shifts": "The blank only adds HfO₂ to HfO₂, which should shift nothing, yet its vacuum step lies 0.26 ± 0.05 V from that of the stack with no layer, for an unknown cause. So the zero of these shifts is unsure by about that much, and those from the blank were mostly more negative than the measured ones.", "threshold_shift_of_all_cells_V": {"mean": -0.651, "standard_error": 0.072, "cells": 128, "mean_from_the_stack_with_no_layer": -0.387}, "r2SCAN": {"vacuum_step_hafnia_less_silica_eV": -0.488, "slab_gap_eV": 4.123, "highest_filled_state_shares": {"O": 0.95, "Si": 0.0, "Hf": 0.04, "Sc": 0.0, "Pr": 0.01}, "lowest_empty_state_shares": {"O": 0.37, "Si": 0.0, "Hf": 0.35, "Sc": 0.28, "Pr": 0.0}, "threshold_shift_V": -1.515, "largest_force_left_eV_per_angstrom": 0.074, "dopants": {"Pr": {"effective_coordination_number": 5.95, "oxygen_bond_angstrom": 2.43, "share_of_its_oxygens_on_Si": 0.54, "share_of_its_oxygens_on_Hf": 0.57}, "Sc": {"effective_coordination_number": 4.69, "oxygen_bond_angstrom": 2.064, "share_of_its_oxygens_on_Si": 0.4, "share_of_its_oxygens_on_Hf": 0.6}}, "Si_O_Si_bridges": 40, "oxygens_on_one_Si": 16, "O_O_bonds": 0}, "structure_from_the_learned_potentials": {"cell_angstrom": [10.5, 10.5, 30.0], "elements": "O O Si O Si Si Si O O O O Si O O O O O O O Si O Si O Si O Si Si O O Si O Si O O O O O Si O O Si O Si Si O O Si O O O O Si Si O O O Si O Si O O O O O O O O Si O Si Si O Hf O O Hf O Hf O O Hf O Hf O O O O O Hf Hf O O Hf O O O O Hf O O Hf O O O O O O O Hf Hf O O O O Hf O Hf O Hf Hf O O Hf Hf Hf O O Hf O O Hf O Hf O O O O Hf O Hf O O O O Sc O O O O Pr O Pr Pr Sc O Pr O Pr O O O Pr O O", "tags": "01110001101101101001010101101101101111000100010111111011000110001001110122111111122221211221121121211211112212212122222112221121222221112211212111111111111111111111", "positions_angstrom": [[1.367, 3.552, 9.276], [1.01, 5.322, 11.394], [7.07, 4.577, 9.695], [8.8, 3.433, 15.676], [2.68, 0.043, 7.481], [1.785, 3.06, 7.78], [7.221, 2.867, 6.165], [2.928, 1.497, 14.167], [8.936, 9.248, 11.184], [1.906, 1.447, 7.713], [6.421, 8.596, 11.463], [4.995, 8.1, 12.042], [5.672, 4.278, 8.868], [0.763, 7.683, 12.688], [3.494, 4.549, 10.86], [3.459, 10.0, 8.827], [1.942, 0.254, 16.54], [0.466, 3.497, 6.855], [2.461, 7.602, 8.807], [2.743, 0.152, 15.122], [6.526, 1.433, 5.764], [2.976, 3.666, 17.377], [8.234, 2.994, 7.517], [7.422, 9.708, 10.834], [9.153, 5.465, 6.787], [4.845, 4.957, 11.698], [5.531, 6.442, 16.355], [6.089, 9.77, 6.998], [9.61, 1.15, 10.472], [5.535, 9.32, 14.916], [8.081, 5.749, 9.106], [10.232, 10.136, 10.716], [0.62, 5.6, 14.052], [5.876, 3.805, 6.378], [2.076, 9.483, 14.143], [9.062, 5.902, 12.453], [6.328, 5.212, 11.014], [1.887, 4.044, 10.828], [10.291, 7.312, 8.1], [7.688, 7.738, 7.575], [4.943, 3.433, 7.688], [9.991, 9.608, 14.233], [8.811, 6.591, 7.908], [9.366, 3.856, 6.635], [3.839, 0.305, 6.333], [3.839, 8.512, 10.976], [5.399, 0.698, 6.73], [1.757, 2.81, 11.9], [8.469, 2.502, 12.654], [7.175, 0.741, 11.307], [6.853, 10.178, 14.785], [0.128, 6.105, 12.593], [8.3, 1.947, 11.141], [5.242, 8.067, 8.788], [7.824, 3.222, 10.223], [4.825, 8.715, 13.524], [3.756, 8.474, 9.359], [8.5, 3.417, 5.245], [6.584, 8.789, 8.165], [5.248, 3.946, 12.879], [1.548, 2.886, 17.282], [1.533, 9.385, 7.184], [3.312, 3.668, 7.478], [7.314, 9.8, 9.214], [4.557, 6.395, 17.664], [0.505, 9.265, 9.577], [5.182, 1.82, 7.92], [0.704, 9.243, 13.247], [0.448, 2.382, 14.283], [1.837, 2.673, 13.566], [1.046, 8.33, 8.363], [0.75, 10.236, 11.969], [8.446, 9.567, 23.22], [4.948, 0.502, 24.748], [0.935, 5.429, 18.402], [3.311, 8.27, 20.618], [3.474, 4.013, 18.9], [6.631, 2.931, 20.564], [1.493, 9.135, 21.132], [6.736, 6.873, 19.252], [10.329, 4.671, 19.856], [10.193, 5.435, 22.939], [1.441, 4.316, 23.224], [3.196, 0.179, 22.936], [3.194, 5.426, 22.93], [9.493, 6.748, 16.466], [10.196, 0.184, 22.928], [7.245, 1.648, 17.666], [2.39, 6.811, 17.982], [6.696, 6.902, 24.321], [1.444, 0.501, 24.749], [9.693, 0.542, 17.12], [7.313, 3.556, 17.101], [1.441, 2.943, 24.698], [6.34, 4.092, 18.946], [10.374, 2.646, 19.316], [4.941, 2.944, 24.702], [8.429, 6.598, 18.152], [3.193, 2.9, 22.742], [6.95, 5.75, 16.743], [8.26, 0.178, 18.682], [8.443, 5.755, 24.755], [2.037, 7.558, 16.135], [5.066, 7.066, 21.005], [0.983, 8.142, 18.66], [3.025, 6.411, 19.886], [10.194, 8.158, 22.742], [6.695, 8.156, 22.738], [6.539, 8.446, 20.558], [10.195, 6.905, 24.327], [4.945, 5.753, 24.744], [4.919, 5.59, 15.112], [10.196, 2.908, 22.741], [10.202, 0.155, 19.702], [3.196, 6.9, 24.317], [3.195, 8.152, 22.733], [10.196, 1.651, 24.322], [6.697, 0.183, 22.931], [6.696, 1.649, 24.326], [3.228, 2.873, 20.572], [4.886, 9.55, 21.102], [8.446, 0.501, 24.748], [1.445, 9.566, 23.22], [3.195, 1.649, 24.326], [10.242, 8.538, 20.248], [4.911, 4.204, 21.121], [8.444, 8.196, 24.694], [5.003, 5.664, 19.59], [4.944, 8.194, 24.692], [8.447, 2.943, 24.696], [4.944, 4.311, 23.223], [6.696, 5.431, 22.932], [8.445, 4.318, 23.226], [1.45, 4.028, 21.053], [6.498, 9.745, 18.953], [8.578, 3.863, 21.053], [1.447, 8.195, 24.693], [4.946, 9.565, 23.22], [7.903, 1.36, 20.358], [0.869, 1.232, 18.197], [1.447, 5.754, 24.75], [2.467, 1.345, 19.474], [6.69, 2.904, 22.745], [9.534, 6.577, 20.002], [9.716, 1.819, 20.981], [4.98, 1.807, 20.221], [2.695, 3.991, 14.021], [2.664, 5.047, 16.564], [5.691, 7.999, 15.882], [0.036, 8.755, 16.485], [8.898, 8.661, 18.414], [8.783, 1.186, 14.769], [7.6, 4.493, 13.56], [4.528, 3.465, 14.828], [6.418, 3.224, 15.281], [0.16, 4.626, 16.181], [4.119, 2.742, 16.711], [2.797, 6.465, 14.348], [8.399, 9.201, 21.064], [8.91, 4.597, 18.175], [4.644, 6.504, 12.3], [4.537, 0.341, 18.336], [3.563, 8.815, 18.712], [4.27, 10.192, 15.561]]}, "structure_after_r2SCAN": {"cell_angstrom": [10.5, 10.5, 30.0], "elements": "O O Si O Si Si Si O O O O Si O O O O O O O Si O Si O Si O Si Si O O Si O Si O O O O O Si O O Si O Si Si O O Si O O O O Si Si O O O Si O Si O O O O O O O O Si O Si Si O Hf O O Hf O Hf O O Hf O Hf O O O O O Hf Hf O O Hf O O O O Hf O O Hf O O O O O O O Hf Hf O O O O Hf O Hf O Hf Hf O O Hf Hf Hf O O Hf O O Hf O Hf O O O O Hf O Hf O O O O Sc O O O O Pr O Pr Pr Sc O Pr O Pr O O O Pr O O", "tags": "01110001101101101001010101101101101111000100010111111011000110001001110122111111122221211221121121211211112212212122222112221121222221112211212111111111111111111111", "positions_angstrom": [[1.367, 3.552, 9.276], [1.055, 5.328, 11.316], [7.074, 4.585, 9.686], [8.807, 3.458, 15.398], [2.68, 0.043, 7.481], [1.785, 3.06, 7.78], [7.221, 2.867, 6.165], [3.016, 1.478, 14.037], [8.943, 9.271, 11.183], [1.906, 1.447, 7.713], [6.439, 8.553, 11.421], [5.01, 8.055, 11.988], [5.672, 4.278, 8.868], [0.829, 7.678, 12.589], [3.52, 4.504, 10.781], [3.459, 10.0, 8.827], [2.058, 0.19, 16.391], [0.466, 3.497, 6.855], [2.461, 7.602, 8.807], [2.852, 0.118, 14.976], [6.526, 1.433, 5.764], [3.01, 3.578, 17.169], [8.234, 2.994, 7.517], [7.424, 9.703, 10.834], [9.153, 5.465, 6.787], [4.864, 4.92, 11.62], [5.614, 6.383, 16.151], [6.089, 9.77, 6.998], [9.586, 1.152, 10.397], [5.634, 9.269, 14.801], [8.081, 5.749, 9.106], [10.227, 10.158, 10.683], [0.68, 5.563, 13.929], [5.876, 3.805, 6.378], [2.185, 9.482, 13.982], [9.097, 5.914, 12.358], [6.344, 5.266, 10.97], [1.91, 4.032, 10.793], [10.291, 7.312, 8.1], [7.688, 7.738, 7.575], [4.943, 3.433, 7.688], [10.077, 9.595, 14.129], [8.811, 6.591, 7.908], [9.366, 3.856, 6.635], [3.839, 0.305, 6.333], [3.842, 8.529, 10.967], [5.399, 0.698, 6.73], [1.756, 2.758, 11.801], [8.513, 2.475, 12.598], [7.156, 0.74, 11.282], [6.942, 10.122, 14.606], [0.159, 6.108, 12.505], [8.29, 1.934, 11.098], [5.242, 8.067, 8.788], [7.802, 3.218, 10.199], [4.859, 8.642, 13.469], [3.756, 8.474, 9.359], [8.5, 3.417, 5.245], [6.584, 8.789, 8.165], [5.31, 3.871, 12.741], [1.57, 2.824, 17.093], [1.533, 9.385, 7.184], [3.312, 3.668, 7.478], [7.314, 9.8, 9.214], [4.628, 6.301, 17.442], [0.505, 9.265, 9.577], [5.182, 1.82, 7.92], [0.788, 9.238, 13.14], [0.531, 2.357, 14.226], [1.887, 2.637, 13.455], [1.046, 8.33, 8.363], [0.786, 10.272, 11.894], [8.5, 9.42, 22.973], [5.002, 0.356, 24.5], [1.009, 5.342, 18.18], [3.372, 8.154, 20.389], [3.526, 3.928, 18.681], [6.687, 2.82, 20.334], [1.55, 9.016, 20.89], [6.803, 6.78, 19.0], [10.396, 4.578, 19.617], [10.247, 5.288, 22.691], [1.495, 4.169, 22.977], [3.25, 0.032, 22.688], [3.248, 5.28, 22.682], [9.56, 6.656, 16.231], [10.25, 0.037, 22.68], [7.402, 1.548, 17.331], [2.456, 6.749, 17.759], [6.749, 6.756, 24.073], [1.497, 0.354, 24.501], [9.789, 0.429, 16.875], [7.376, 3.489, 16.894], [1.495, 2.796, 24.451], [6.416, 3.987, 18.712], [10.408, 2.55, 19.079], [4.994, 2.798, 24.455], [8.508, 6.516, 17.912], [3.247, 2.754, 22.495], [7.031, 5.672, 16.507], [8.301, 0.075, 18.429], [8.496, 5.608, 24.507], [2.102, 7.516, 15.93], [5.132, 6.956, 20.768], [1.02, 8.043, 18.43], [3.092, 6.308, 19.655], [10.248, 8.011, 22.494], [6.748, 8.009, 22.49], [6.592, 8.344, 20.299], [10.249, 6.758, 24.079], [4.999, 5.606, 24.496], [5.008, 5.557, 14.895], [10.25, 2.761, 22.493], [10.248, 0.056, 19.464], [3.249, 6.753, 24.07], [3.249, 8.005, 22.486], [10.25, 1.504, 24.075], [6.75, 0.037, 22.683], [6.75, 1.502, 24.078], [3.296, 2.763, 20.33], [4.938, 9.438, 20.851], [8.5, 0.354, 24.501], [1.498, 9.419, 22.972], [3.249, 1.503, 24.079], [10.302, 8.44, 20.015], [4.973, 4.087, 20.879], [8.498, 8.05, 24.446], [5.071, 5.563, 19.358], [4.998, 8.047, 24.444], [8.501, 2.796, 24.449], [4.998, 4.165, 22.976], [6.75, 5.284, 22.685], [8.499, 4.171, 22.978], [1.501, 3.889, 20.807], [6.539, 9.662, 18.692], [8.627, 3.744, 20.811], [1.501, 8.048, 24.445], [5.0, 9.419, 22.972], [7.943, 1.259, 20.083], [0.926, 1.146, 17.984], [1.501, 5.607, 24.502], [2.524, 1.24, 19.248], [6.744, 2.758, 22.498], [9.605, 6.484, 19.762], [9.758, 1.715, 20.732], [5.047, 1.712, 19.926], [2.764, 3.964, 13.821], [2.741, 4.948, 16.324], [5.828, 7.959, 15.763], [0.1, 8.671, 16.294], [8.949, 8.57, 18.152], [8.833, 1.145, 14.688], [7.628, 4.459, 13.475], [4.556, 3.361, 14.663], [6.42, 3.142, 15.137], [0.221, 4.553, 15.988], [4.128, 2.602, 16.53], [2.861, 6.365, 14.176], [8.446, 9.09, 20.805], [8.994, 4.503, 17.934], [4.608, 6.466, 12.208], [4.538, 0.236, 18.104], [3.59, 8.682, 18.476], [4.382, 10.172, 15.438]]}, "notes_on_the_results": {"known_limit": "Where our DFT code holds a lanthanide's 4f shell in the core, it uses pslibrary's PAW files with an added f projector. That projector was set by agreement with VASP, so a repeat in VASP isn't wholly independent. "}, "run_times": ["melt and quench of 2 cells with the learned potential PET-MAD, 64 runs (164 atoms): 2,229 to 6,141 s each on 4 vCPUs (AMD EPYC, Intel Xeon).", "r²SCAN relaxation in our DFT code, 128 runs (164 atoms): 141 to 1,591 s each on 16 vCPUs (AMD EPYC, Intel Xeon).", "HSE06 single point in our DFT code, 4 runs (164 atoms): 401 to 1,098 s each on 16 vCPUs (AMD EPYC, Intel Xeon)."]}